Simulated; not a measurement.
{"formula": "La4CS3", "space_group": "P2/c", "property": "optical response and colour of a metal", "method": {"name": "r²SCAN", "program": "dft", "known_error": "In our tests on 21 metals, its reflectance near 633 nm missed the measured one by 4 percentage points in the median, but by 19 to 28 in copper, TiN and AuAl₂, and in an earlier test by 38 in VN."}, "notes": ["The spectrum is that of independent particles, without local fields or spin–orbit coupling. The free electrons' damping isn't calculated, but taken as 0.1 eV. The transitions between bands are smeared by 0.1 eV, and their lifetimes, which would smooth peaks and dips, are left out.", "A reflectance is a flat surface's at normal incidence, and the colour is that of its mirror reflection in daylight. They and ε are means over polarisations. The film is free-standing and has that mean ε, and the sunlight is AM1.5G. The sphere is far smaller than the wavelength, and a value for a range is a mean over photon energy.", "r²SCAN misplaces the f levels of La, so the transitions from or to them are unreliable.", "The lowest plasmon is taken as the first energy at which ε₁ rises through zero with an ε₂ under 2, or under 5 if that zero is sharp. The strongest peak of energy loss can lie far higher."], "values": {"unscreened_plasma_energy_of_free_electrons_eV": 3.38, "least_unscreened_plasma_energy_over_polarisations_eV": 2.74, "polarisation_of_plasmon_and_onset": "in the direction in which the crystal conducts best", "lowest_plasmon_eV": 1.5, "interband_onset_eV": null, "width_of_clear_window_above_plasmon_eV": 0.0, "reflectance_percent": {"450 nm": 18, "550 nm": 18, "633 nm": 18, "650 nm": 18}, "permittivity_at_633_nm": {"ε1": 2.7, "ε2": 3.4}, "interband_ε2": {"0.5 eV": 27, "0.75 eV": 8.9, "1 eV": 3.7, "1.25 eV": 1.8, "1.5 eV": 1.9, "2 eV": 3.3, "3 eV": 3.1, "5 eV": 5.4}, "colour_CIELAB": {"L*": 50, "a*": 0, "b*": 0, "C*": 0}, "sunlight_absorbed_by_an_opaque_piece_percent": 61, "daylight_through_a_10_nm_film_percent": 69, "width_of_hyperbolic_range_eV": 0.0, "absorption_of_a_small_sphere_in_water_um2_per_um3": {"400 to 700 nm": 14, "700 to 1350 nm": 23}, "mean_interband_ε2_from_800_to_2500_nm": 6.5}, "structure": {"cell": {"a": 7.181, "b": 8.259, "c": 7.063, "beta": 109.5}, "sites": [["La", "4g", 0.2234, 0.1112, 0.0032], ["La", "4g", 0.2348, 0.3554, 0.4808], ["C", "2e", 0, 0.1322, 0.25], ["S", "2e", 0, 0.6246, 0.25], ["S", "2f", 0.5, 0.3759, 0.25], ["S", "2f", 0.5, 0.8742, 0.25]], "relaxed_in": "r²SCAN", "starting_structure": "a calculated one from the Alexandria database"}, "ground_state": {"method": "r²SCAN", "program": "dft", "energy_above_hull_meV_per_atom": 4, "magnetic_order": "none"}, "notes_on_the_results": {"notes": ["The free electrons' plasma energy is 3.38 eV (3.7 at 13° from a, 3.6 at 32° from c and 2.7 along b). The plasmon is given for light polarised in the direction in which the crystal conducts best. With the transitions between bands, the lowest plasmon lies at 1.50 eV, where that polarisation's ε₁ rises through zero and ε₂, with the free electrons' part, is 2.1. With such a loss a zero counts only if its width is under a fifth of its energy, and this one's width is 0.26 eV, which depends on the assumed damping.", "Up to 8 eV, the mean ε₂ of the transitions between bands has a local peak of 9.0 at 6.2 eV. For light polarised in the direction in which the crystal conducts best, the ε₂ of the transitions between bands is already over 1 at 0.3 eV, the lowest energy that is looked at, so no onset is given. It is over 1 at the plasmon, so no clear window, in which it would stay under 1, opens there.", "At 633 nm, depending on the polarisation, the reflectance runs from 17 to 19%, a contrast of 2 points.", "Between 0.5 and 5 eV, a small sphere of it in water absorbs with its most prominent peak at 1.32 eV, where its cross-section for each volume is 67 μm² per μm³ and ε is −3.4 + 1.8i for the polarisation that absorbs most. The sphere's plasmon needs ε₁ near −3.5 and a small ε₂.", "From 7.01 eV to 7.08 eV, ε₁ is negative for one polarisation and positive for another. But to count as hyperbolic it has to be larger in size than ε₂ in both, and no such range is 0.05 eV wide. Within that stretch it comes nearest at 7.03 eV, where ε is −0.14 + 7.9i perpendicular to the ab plane and 0.13 + 7.4i along a."]}, "run_times": {"this_property": ["r²SCAN single point with independent-particle optics (16 atoms, 160 k-points, 206 empty bands, k·p interpolation between the k-points): 1.8 h on 16 vCPUs (AMD EPYC)."]}}